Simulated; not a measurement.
{"formula": "BaCu4Te3", "space_group": "Cmcm", "property": "relaxed structure and formation energy", "method": {"name": "r²SCAN", "program": "dft", "known_error": "On compounds other than oxides and halides in our tests, it missed measured formation enthalpies by 0.06 eV per atom and volumes by 1.6% on average. Its competing phases and elements may have used any of our builds. Put on one zero, their energies agreed within 0.13 meV per atom in nine of ten, but about one magnetic run in fifty ended in another state."}, "notes": ["A learned potential took the relaxation's first steps, and DFT finished it. No distortion of lower symmetry was looked for, except any that an order of spins or orbitals brings, so the crystal may be unstable against one.", "The hull is built from a list of measured and predicted phases of these elements, in the same method. Most of those were relaxed by a learned potential and then loosely by DFT, which in a few left the potential's cell as it was.", "In our tests the cohesive energies of 22 transition metals missed by 0.4 eV per atom on average, and a compound carries its elements' errors in proportion.", "A label such as Cu1 counts that element's sites, in the structure's order.", "The formation energy is relative to bcc Ba, fcc Cu and trigonal Te.", "Our list of phases has no other structure of this formula, so none was compared.", "r²SCAN puts Cu's and Ag's filled d levels too high, so such a compound's gap is typically 0.6 to 1.1 eV too narrow, and can close."], "caution": "Some of these results are doubtful; see the notes after them.", "structure": {"cell": {"a": 4.367, "b": 15.91, "c": 10.908}, "sites": [["Ba", "4c", 0, 0.2403, 0.25], ["Cu", "8f", 0, 0.0191, 0.114], ["Cu", "8f", 0, 0.441, 0.086], ["Te", "4c", 0, 0.5617, 0.25], ["Te", "8f", 0, 0.1456, 0.5512]], "relaxed_in": "r²SCAN", "before_relaxation": {"source": "a guess, made by putting other elements into another crystal's structure, and relaxing or resizing it with learned potentials", "space_group": "Cmcm", "cell": {"a": 4.339, "b": 16.006, "c": 10.923}, "sites": [["Ba", "4c", 0, 0.2376, 0.25], ["Cu", "8f", 0, 0.0198, 0.1119], ["Cu", "8f", 0, 0.4402, 0.0818], ["Te", "4c", 0, 0.5589, 0.25], ["Te", "8f", 0, 0.1464, 0.552]]}}, "values": {"formation_energy_eV_per_atom": -0.561, "energy_above_hull_meV_per_atom": 25, "cohesive_energy_eV_per_atom": 3.61, "band_gap_eV": 0.07, "gap_is_direct": false, "least_direct_gap_eV": 0.3, "density_g_per_cm3": 6.79, "volume_Å3_per_atom": 23.68, "magnetic_order": "none", "formation_energy_with_spin_orbit_eV_per_atom": -0.554, "band_gap_with_spin_orbit_eV": 0.0, "states_at_fermi_level_with_spin_orbit_per_eV_per_atom": 0.005, "dimensions_of_bonding": 3, "is_polar": false, "nearest_neighbours_Å": {"Cu–Cu": 2.53, "Cu–Te": 2.61, "Ba–Te": 3.57}, "neighbours": {"Ba": "8 Te (4 at 3.57, 2 at 3.58 and 2 at 3.61 Å)", "Cu1": "4 Cu (2 at 2.53, 1 at 2.56 and 1 at 2.97 Å) and 4 Te (1 at 2.70, 1 at 2.71 and 2 at 2.73 Å) [CuTe₄ tetrahedron, angles 100 to 124°]", "Cu2": "3 Cu (2 at 2.53 and 1 at 2.65 Å) and 3 Te (2 at 2.61 and 1 at 2.62 Å)", "Te1": "6 Cu (2 at 2.62 and 4 at 2.73 Å) and 2 Ba at 3.58 Å", "Te2": "4 Cu (2 at 2.61, 1 at 2.70 and 1 at 2.71 Å) and 3 Ba (2 at 3.57 and 1 at 3.61 Å)"}, "shortest_distances_of_other_pairs_Å": {"Ba–Cu": 3.66}, "lowest_mixture_of_other_formulas": [{"formula": "Cu7Te4", "space_group": "P-3m1", "share_of_atoms": 0.688, "formation_energy_eV_per_atom": -0.081, "structure_is_from": "OQMD"}, {"formula": "BaTe", "space_group": "Fm-3m", "share_of_atoms": 0.25, "formation_energy_eV_per_atom": -2.121, "structure_is_from": "the Materials Project"}, {"formula": "Cu", "share_of_atoms": 0.062}], "energy_above_that_mixture_meV_per_atom": 25}, "notes_on_the_results": {"notes": ["The values with spin–orbit coupling rest on a further run, with no atom moved. All the others leave it out. The states at the Fermi level that it has with the coupling are averaged over about 0.1 eV, and the mesh of k-points doesn't resolve so few.", "With a gap as narrow as this crystal's, r²SCAN can put the wrong valley lowest, as it does in Ge.", "Through its 8 Te, Ba shares faces with 2 Ba and 2 Cu, edges with 4 Ba and 2 Cu, and corners with 26 Cu. Through its 4 Te, Cu1 shares a face with 1 Ba, edges with 4 Cu, and corners with 7 Ba and 8 Cu (Cu–Te–Cu 73 to 151°). Through its 3 Te, Cu2 shares edges with 1 Ba and 2 Cu, and corners with 6 Ba and 7 Cu (Cu–Te–Cu 73 to 114°).", "The relaxed crystal is itself among the listed phases, one built by analogy with a form of BaCu₄S₃.", "No lower state came from starting with parallel spins.", "The band gap is indirect, from Γ to the zone-boundary point k = (0, 1, 0). The least direct gap lies at Γ. Here k is in the reciprocal axes of the conventional cell.", "With spin–orbit coupling it has no gap, as the valence and conduction bands touch."]}, "run_times": {"relaxation_and_ground_state": ["The learned potential PET-MAD, first guess at the structure, which DFT may not use (16 atoms): 23 s on 4 vCPUs (AMD EPYC).", "r²SCAN single point, 3 runs (16 atoms): from 19 s (96 k-points, light settings) to 36 s (48 k-points, spin-polarised) on 4 vCPUs (AMD EPYC), summing to 78 s.", "r²SCAN single point, 3 runs (16 atoms): from 11 s (96 k-points, spin-polarised, light settings) to 16 s (288 k-points) on 16 vCPUs (AMD EPYC), summing to 39 s.", "r²SCAN relaxation (16 atoms, 120 k-points, 6 steps): 21 s on 16 vCPUs (AMD EPYC).", "r²SCAN single point with band energies, 2 runs (16 atoms, 120 k-points): 12 s (bands at 24 k-points) and 30 s (bands at 140 k-points) on 16 vCPUs (AMD EPYC).", "r²SCAN+SOC single point with band energies (16 atoms, 96 k-points, bands at 11 k-points): 35 s on 16 vCPUs (AMD EPYC).", "r²SCAN+SOC single point with density of states (16 atoms, 81 k-points, 648-point k-mesh for the density of states): 16 min on 16 vCPUs (AMD EPYC).", "Together these used 5.1 vCPU-hours."]}}